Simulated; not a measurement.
{"formula": "NaMo2O2Cl6", "space_group": "C2/m", "property": "electric field gradients and quadrupole couplings", "method": {"name": "r²SCAN+U+rVV10 (U = 2.7 eV on Mo)", "program": "dft", "known_error": "In our tests on 74 crystals, none a known magnet or with a U, 83 quadrupole couplings lay typically 10% from the measured ones, but small ones can be far off, and in four salts with nearly degenerate d orbitals Fe's Mössbauer splittings were mostly 1.6 to 3 times too large."}, "notes": ["The gradients are for atoms at rest. Vzz is the tensor's principal value of largest size. A coupling is the size of eQVzz/h, for the isotope's tabulated quadrupole moment Q (Stone, IAEA, INDC(NDS)-0833, 2021). A site's number counts its element's sites in the structure's order.", "The gradients are those of the magnetic state, whose order, uneven filling of the orbitals or slight distortion can give a site a gradient or an asymmetry that the structure's symmetry forbids. Where it makes a site's atoms differ, the largest is given. An NQR line leaves out the hyperfine field of that order, which would split it.", "The remaining notes are on the crystal's structure and ground state.", "The crystal's structure is within 0.1 Å of space group Immm.", "r²SCAN+U+rVV10 can choose the wrong magnetic order, or give one to a crystal that really has none."], "caution": "Some of these results are doubtful; see the notes after them.", "values": {"sites": {"Na": {"Vzz_1e21_V_per_m2": 0.19, "asymmetry": 0.12, "isotope": "23Na", "quadrupole_coupling_size_MHz": 0.487, "highest_NQR_line_MHz": 0.244}, "Mo": {"Vzz_1e21_V_per_m2": -17.2, "asymmetry": 0.3, "isotope": "95Mo", "quadrupole_coupling_size_MHz": 9.18, "highest_NQR_line_MHz": 2.7}, "O": {"Vzz_1e21_V_per_m2": -1.18, "asymmetry": 0.21, "isotope": "17O", "quadrupole_coupling_size_MHz": 0.731, "highest_NQR_line_MHz": 0.217}, "Cl1": {"Vzz_1e21_V_per_m2": 13.1, "asymmetry": 0.16, "Vzz_axis": "towards a neighbouring Mo", "isotope": "35Cl", "quadrupole_coupling_size_MHz": 25.9, "highest_NQR_line_MHz": 13.0}, "Cl2": {"Vzz_1e21_V_per_m2": -11.6, "asymmetry": 0.43, "Vzz_axis": "along b", "isotope": "35Cl", "quadrupole_coupling_size_MHz": 23.0, "highest_NQR_line_MHz": 11.8}, "Cl3": {"Vzz_1e21_V_per_m2": 13.3, "asymmetry": 0.11, "Vzz_axis": "towards a neighbouring Mo", "isotope": "35Cl", "quadrupole_coupling_size_MHz": 26.4, "highest_NQR_line_MHz": 13.2}}}, "structure": {"cell": {"a": 15.716, "b": 3.751, "c": 10.499, "beta": 131.41}, "sites": [["Na", "2a", 0, 0, 0], ["Mo", "4i", 0.4988, 0, 0.6748], ["O", "4i", 0.0008, 0, 0.3297], ["Cl", "4i", 0.3578, 0, 0.6943], ["Cl", "4i", 0.358, 0, 0.3575], ["Cl", "4i", 0.3626, 0, 0.0245]], "relaxed_in": "r²SCAN+U+rVV10 (U = 2.7 eV on Mo)", "starting_structure": "a calculated one, made by putting other elements into a structure from the Materials Project or the Crystallography Open Database and relaxing it with the learned potential PET-OMat"}, "ground_state": {"method": "r²SCAN+U+rVV10", "program": "dft", "energy_above_hull_meV_per_atom": 24, "magnetic_order": "antiferromagnetic"}, "notes_on_the_results": {"notes": ["By Löwdin's projections, Cl1's p orbital along the axis of Vzz holds 1.65 electrons, and the two across it 1.89 each on average; Cl2's p orbital along the axis of Vzz holds 1.90 electrons, and the two across it 1.73 each on average; Cl3's p orbital along the axis of Vzz holds 1.65 electrons, and the two across it 1.90 each on average. These counts move charge from anions to cations, so they compare only between sites with like neighbours, and to about 0.03 electron. In our tests such counts followed large changes of a gradient, but not always those of about 10%.", "At Na, Mo and O, a coarser mesh of k-points may change the gradient by up to a quarter, or by 0.04 × 10²¹ V/m² where it is small.", "The remaining notes are on the crystal's structure and ground state.", "The electrons with a U may settle in several states, and this is the lowest that a search found in this cell.", "The ground state's Fermi level lies about 0.6 eV above a gap of about 0.4 eV, with 2 electrons between them for every 22 atoms.", "A U works against bonds between atoms of Mo or W, and favours moments in their place. In this crystal, atoms of Mo or W have moments, and their polyhedra share edges or faces. Not all such neighbours really bond. But if these do, their moments, their couplings and the gap may be false, and a form with shorter bonds may be more stable. An oxide may also seem much more stable than it is: of 36 with such moments, the U lowered the energy above the hull in 28, and by over 100 meV per atom in 11.", "The crystal comes out as a metal with its U, which suits insulators: a U favours moments, and an order of charges or orbitals that would open a gap can be missed."]}, "run_times": {"this_property": ["r²SCAN+U+rVV10 single point with electric field gradients, 2 runs (22 atoms, spin-polarised): 1.8 min (225 k-points) and 4.2 min (432 k-points) on 16 vCPUs (Intel Xeon).", "r²SCAN+U+rVV10 single point (22 atoms, 225 k-points, spin-polarised): 2.4 min on 16 vCPUs (Intel Xeon).", "Together these used 2.3 vCPU-hours."]}}